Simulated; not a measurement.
{"formula": "Sr2Ni2Ge", "space_group": "R-3m", "property": "one free layer's structure and bands, and the energy to peel it off the crystal", "method": {"name": "r²SCAN+rVV10", "program": "dft", "known_error": "In our tests its exfoliation energies lay within the wide scatter of measurements for three crystals and 35% under the one measurement for a fourth, and of gapless layers only graphene has been compared, whose work function it put 0.3 eV too low."}, "notes": ["The layer's values leave out spin–orbit coupling.", "The layer was relaxed with about 14 Å of vacuum between its images, keeping its symmetry, and wasn't tested for distortions or unstable vibrations. Its cell is converged to about 0.3% by its stress, with any steps made between relaxations in fixed cells.", "The space group and the ground state are the bulk crystal's, as are the sizes of the errors in the later notes, though their warnings about the method hold for the layer too."], "caution": "Some of these results are doubtful; see the notes after them.", "values": {"exfoliation_energy_meV_per_Å2": 50.0, "exfoliation_energy_meV_per_atom": 145, "exfoliation_energy_from_a_better_stacking_meV_per_Å2": 57.8, "layer_band_gap_eV": 0.0, "layer_states_at_fermi_level_per_eV_per_atom": 0.72, "layer_work_function_eV": 3.24, "layer_magnetic_order": "none", "layer_thickness_between_outermost_nuclei_Å": 4.9, "layer_strain_when_freed_percent": 0.4, "layer_spacing_in_the_crystal_Å": 9.0, "shortest_contact_between_layers_Å": 4.01}, "structure": {"free_layer": {"layer_group_in_its_standard_setting": "p-3m1", "cell": {"a": 4.114, "b": 4.114, "gamma": 120.0}, "columns": ["element", "x", "y", "height_Å"], "atoms": [["Sr", 0.6667, 0.3333, -2.449], ["Sr", 0.3333, 0.6667, 2.449], ["Ni", 0.3333, 0.6667, -0.431], ["Ni", 0.6667, 0.3333, 0.431], ["Ge", 0.0, 0.0, 0.0]], "relaxed_in": "r²SCAN+rVV10"}, "bulk_crystal": {"cell": {"a": 4.096, "c": 27.007}, "sites": [["Sr", "6c", 0, 0, 0.4257], ["Ni", "6c", 0, 0, 0.3184], ["Ge", "3a", 0, 0, 0]], "relaxed_in": "r²SCAN+rVV10", "starting_structure": "a calculated one from the Alexandria database"}}, "ground_state": {"method": "r²SCAN+rVV10", "program": "dft", "energy_above_hull_meV_per_atom": 90, "magnetic_order": "none"}, "notes_on_the_results": {"notes": ["Those differ slightly, which adds to the error of any difference between the runs, and can by itself fail a check.", "By an estimate from runs of rigid layers, the crystal would gain 7.8 meV/Å² by sliding its layers to another stacking.", "The shortest contact between the crystal's layers is Sr–Sr, which may be partly a chemical bond, unlike those in the van der Waals crystals of our tests."]}, "run_times": {"this_property": ["r²SCAN+rVV10 single point, 4 runs (5 atoms, 1,568 k-points): 18 to 46 s each on 4 vCPUs (AMD EPYC), summing to 2.4 min.", "r²SCAN+rVV10 single point, 6 runs (5 atoms, 1,568 k-points): 21 to 29 s each on 16 vCPUs (AMD EPYC), summing to 2.4 min.", "r²SCAN+rVV10 single point, 4 runs (5 atoms, 196 k-points, cell with vacuum): from 19 s to 1.9 min (spin-polarised) on 4 vCPUs (AMD EPYC), summing to 3.6 min.", "r²SCAN+rVV10 relaxation in a fixed cell, 3 runs (5 atoms, 196 k-points, cell with vacuum): from 18 s to 27 s (both of those: 3 steps) on 16 vCPUs (AMD EPYC), summing to 68 s.", "r²SCAN+rVV10 single point with band energies (5 atoms, 196 k-points, bands at 115 k-points, cell with vacuum): 11 s on 16 vCPUs (AMD EPYC).", "Together these used 84 vCPU-minutes."]}}